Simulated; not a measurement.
{"formula": "BaSc(BO3)2", "space_group": "R-3", "property": "lattice thermal conductivity", "of": {"temperature_K": 300}, "method": {"name": "harmonic phonons by finite displacements in r²SCAN", "program": "Our DFT code for the forces and phonopy 4.13 for the interpolation, with our own scripts for the force constants and sums", "known_error": "In our tests of r²SCAN, 11 of 136 crystals with a measured structure had an imaginary mode, and in 7 crystals whose lowest mode was at 20i to 73i cm⁻¹, VASP's lay within 9 cm⁻¹ of it."}, "notes": ["The electrons are smeared by 0.15 eV, which weakens any anomaly that comes from the Fermi surface.", "The k-points can move a metal's low modes far: in our tests a denser mesh raised one by half in one metal, and made a large imaginary one real in another.", "The spectrum is that of this magnetic state, and weak moments that the real metal lacks could hide an instability.", "Wavevectors q are in the reciprocal axes of the conventional cell.", "The remaining notes are on the crystal's structure and ground state.", "r²SCAN can give a metal moments that are too large, or that the real one lacks, and can choose the wrong order."], "caution": "The crystal's structure or ground state is in some doubt; see the notes after the results.", "values": {"conductivity_W_per_m_K": null}, "structure": {"cell": {"a": 5.179, "c": 16.918}, "sites": [["Ba", "3a", 0, 0, 0], ["Sc", "3b", 0, 0, 0.5], ["B", "6c", 0, 0, 0.2395], ["O", "18f", 0.0334, 0.4767, 0.9081]], "relaxed_in": "r²SCAN", "starting_structure": "a calculated one from the Alexandria database"}, "ground_state": {"method": "r²SCAN", "program": "our DFT code", "energy_above_hull_meV_per_atom": 78, "magnetic_order": "ferromagnetic", "kind_of_order_is_decided_in_this_method": false}, "notes_on_the_results": {"notes": ["No conductivity was calculated, since the Boltzmann equation needs every phonon to be real.", "There are imaginary modes at 1 of the 4 wavevectors that were calculated. The lowest calculated mode is 17i cm⁻¹ at q = (0, 1/2, 1). It has 62% of its kinetic energy on Ba and 30% on O, and moves the atoms mostly perpendicular to c. So in r²SCAN the crystal would distort at 0 K, but that functional can invent such a mode in a magnetic metal. In our test it gave a stable ferromagnet (hcp Co) a mode of about 250i cm⁻¹ in two codes, where PBEsol has a real one at 266 cm⁻¹. The interpolation between the waves goes down to 39i cm⁻¹, which may be its own error.", "The remaining notes are on the crystal's structure and ground state.", "The magnetic order is undecided, since a rougher run with opposed spins, which are slight within the atomic spheres, ended near or below parallel spins and wasn't followed up.", "The crystal's carriers and moments are those of holes in its anions' p bands. A functional without exact exchange spreads such holes too far, and so can a hybrid on the same symmetric structure. A real crystal would probably trap them, on single anions or in bonds between two, and not be a magnetic metal."]}, "run_times": {"this_property": ["Our DFT code, r²SCAN single point, 90 runs (spin-polarised): from 13 s (10 atoms, 648 k-points) to 3.7 min (20 atoms, 784 k-points) on 16 vCPUs, summing to 2.3 h.", "phonopy, phonon spectrum and thermal properties from given force constants (10 atoms): 2 s on 4 vCPUs (Intel Xeon).", "phonopy, phonon density of states from given force constants (10 atoms): 2 s on 4 vCPUs (Intel Xeon).", "Together these used 36 vCPU-hours."]}}